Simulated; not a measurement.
{"formula": "ZrNbN2", "space_group": "Pbcm", "property": "relaxed structure and formation energy", "method": {"name": "r²SCAN", "program": "dft", "known_error": "On compounds other than oxides and halides in our tests, it missed measured formation enthalpies by 0.06 eV per atom and volumes by 1.6% on average. Its competing phases and elements may have used any of our builds. Put on one zero, their energies agreed within 0.13 meV per atom in nine of ten, but about one magnetic run in fifty ended in another state."}, "notes": ["A learned potential took the relaxation's first steps, and DFT finished it. No distortion of lower symmetry was looked for, except any that an order of spins or orbitals brings, so the crystal may be unstable against one.", "The hull is built from a list of measured and predicted phases of these elements, in the same method. Most of those were relaxed by a learned potential and then loosely by DFT, which in a few left the potential's cell as it was.", "In our tests the cohesive energies of 22 transition metals missed by 0.4 eV per atom on average, and a compound carries its elements' errors in proportion.", "The states at the Fermi level are averaged over about 0.1 eV.", "A label such as N1 counts that element's sites, in the structure's order.", "The formation energy is relative to ω-Zr (lower in r²SCAN than its usual form), bcc Nb and N₂ molecules."], "structure": {"cell": {"a": 6.158, "b": 5.322, "c": 5.528}, "sites": [["Zr", "4d", 0.1286, 0.0823, 0.25], ["Nb", "4d", 0.3791, 0.586, 0.25], ["N", "4c", 0.382, 0.25, 0], ["N", "4c", 0.8672, 0.25, 0]], "relaxed_in": "r²SCAN", "before_relaxation": {"source": "a calculated one from the Alexandria database", "space_group": "Pbcm", "cell": {"a": 6.2, "b": 5.37, "c": 5.564}, "sites": [["Zr", "4d", 0.128, 0.0822, 0.25], ["Nb", "4d", 0.3786, 0.5844, 0.25], ["N", "4c", 0.3826, 0.25, 0], ["N", "4c", 0.8671, 0.25, 0]]}}, "values": {"formation_energy_eV_per_atom": -1.581, "energy_above_hull_meV_per_atom": 65, "cohesive_energy_eV_per_atom": 7.01, "band_gap_eV": 0.0, "states_at_fermi_level_per_eV_per_atom": 0.32, "unenhanced_sommerfeld_coefficient_mJ_per_K2_per_mol_of_atoms": 0.74, "density_g_per_cm3": 7.78, "volume_Å3_per_atom": 11.32, "magnetic_order": "none", "dimensions_of_bonding": 3, "is_polar": false, "nearest_neighbours_Å": {"Nb–N": 2.2, "Zr–N": 2.24}, "neighbours": {"Zr": "6 N (2 at 2.24, 2 at 2.27 and 2 at 2.30 Å), 6 Nb at 3.03 to 3.29 Å and 6 Zr (2 at 3.10, 2 at 3.29 and 2 at 3.30 Å) [ZrN₆ trigonal prism]", "Nb": "6 N (2 at 2.20, 2 at 2.23 and 2 at 2.26 Å), 6 Zr at 3.03 to 3.29 Å and 6 Nb (2 at 3.05 and 4 at 3.27 Å) [NbN₆ trigonal prism]", "N1": "4 Nb (2 at 2.20 and 2 at 2.26 Å) and 2 Zr at 2.27 Å", "N2": "2 Nb at 2.23 Å and 4 Zr (2 at 2.24 and 2 at 2.30 Å)"}, "lowest_mixture_of_other_formulas": [{"formula": "ZrN", "space_group": "P6_3/mmc", "share_of_atoms": 0.5, "formation_energy_eV_per_atom": -1.953, "structure_is_from": "our own calculations"}, {"formula": "NbN", "space_group": "P-62m", "share_of_atoms": 0.5, "formation_energy_eV_per_atom": -1.338, "structure_is_by_analogy": true}], "energy_above_that_mixture_meV_per_atom": 65}, "notes_on_the_results": {"notes": ["Through its 6 N, Zr shares edges with 6 Zr and 6 Nb, and corners with 2 Zr (Zr–N–Zr 179°) and 4 Nb. Through its 6 N, Nb shares edges with 6 Zr and 6 Nb, and corners with 4 Zr and 2 Nb (Nb–N–Nb 179°).", "The ZrN in the mixture lies 16 meV per atom below a measured form, which is in space group Fm-3m (COD 1538058).", "Another structure of this formula, one from the Materials Project in space group R-3m, lies 44 meV per atom above the crystal.", "No lower state came from starting with parallel or opposed spins."]}, "run_times": {"relaxation_and_ground_state": ["The learned potential PET-MAD, first guess at the structure, which DFT may not use (16 atoms): 10 s on 4 vCPUs (AMD EPYC).", "r²SCAN single point, 2 runs (16 atoms): 6 s (200 k-points, light settings) and 10 s (54 k-points, spin-polarised) on 4 vCPUs (AMD EPYC).", "r²SCAN single point, 9 runs: from 8 s (16 atoms, 200 k-points, spin-polarised, light settings) to 27 s (32 atoms, 100 k-points, spin-polarised, light settings) on 16 vCPUs (Intel Xeon), summing to 2.4 min.", "r²SCAN relaxation, 2 runs (16 atoms): 10 s (200 k-points, 6 steps) and 29 s (490 k-points, 4 steps) on 16 vCPUs (Intel Xeon).", "r²SCAN single point with band energies (16 atoms, 250 k-points, bands at 230 k-points): 14 s on 16 vCPUs (Intel Xeon).", "Together these used 54 vCPU-minutes."]}}